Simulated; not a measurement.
{"formula": "CaGa2Te4", "space_group": "Cccm", "property": "infrared spectrum", "method": {"name": "r²SCAN+rVV10, from the harmonic vibrations at Γ and the Born charges, with the response to a field in r²SCAN", "program": "dft", "known_error": "In our tests of r²SCAN on 200 measured infrared and Raman lines of 41 crystals, half of the frequencies were within 1.6% and nine in ten within 7%, soft ones worst, but no intensity was compared with a measurement."}, "notes": ["By symmetry, the optical modes are 5Ag + 6B1g + 5B2g + 5B3g, seen in Raman spectra alone; 3B1u + 6B2u + 6B3u, seen in infrared spectra alone; and 3Au, seen in neither.", "Only a few kinds of bond are examined in naming a mode's motion, so it may also stretch others.", "The lines are at their harmonic, transverse frequencies. Stability away from Γ wasn't calculated. Intensities are areas, averaged over directions and for a mole of the formula as it's written. A relative one has the largest as 100, and is null where symmetry forbids the line. Brackets give the direction of the field that is absorbed. Only the main shares of the kinetic energy are given.", "The values leave out spin–orbit coupling.", "The remaining notes are on the crystal's structure and ground state.", "Without spin–orbit coupling, a narrow gap in r²SCAN+rVV10 of a compound of Sb, Te, Hg or Tl can be too wide as well as too narrow."], "values": {"infrared_active_lines": 15, "strongest_line_cm-1": 181, "its_intensity_km_per_mol": 428, "total_intensity_km_per_mol": 1673, "highest_polar_longitudinal_frequency_cm-1": 225, "lines": [{"frequency_cm-1": 32, "symmetry": "B3u (∥ a)", "relative_intensity": 0, "raman_active": false, "kinetic_energy": "Te 77%, Ga 23%"}, {"frequency_cm-1": 44, "symmetry": "B2u (∥ b)", "relative_intensity": 0, "raman_active": false, "kinetic_energy": "Te 76%, Ga 24%"}, {"frequency_cm-1": 51, "symmetry": "B2g", "relative_intensity": null, "raman_active": true, "kinetic_energy": "Te 84%"}, {"frequency_cm-1": 53, "symmetry": "B3g", "relative_intensity": null, "raman_active": true, "kinetic_energy": "Te 79%, Ga 17%"}, {"frequency_cm-1": 59, "symmetry": "B3g", "relative_intensity": null, "raman_active": true, "kinetic_energy": "Te 58%, Ca 34%"}, {"frequency_cm-1": 63, "symmetry": "Au", "relative_intensity": null, "raman_active": false, "kinetic_energy": "Te 68%, Ga 32%"}, {"frequency_cm-1": 70, "symmetry": "B2g", "relative_intensity": null, "raman_active": true, "kinetic_energy": "Te 67%, Ga 17%, Ca 16%"}, {"frequency_cm-1": 70, "symmetry": "B1g", "relative_intensity": null, "raman_active": true, "kinetic_energy": "Te 63%, Ga 37%"}, {"frequency_cm-1": 75, "symmetry": "Ag", "relative_intensity": null, "raman_active": true, "kinetic_energy": "Te 63%, Ga 37%"}, {"frequency_cm-1": 75, "symmetry": "B3u (∥ a)", "relative_intensity": 4, "raman_active": false, "kinetic_energy": "Te 56%, Ca 35%"}, {"frequency_cm-1": 76, "symmetry": "B2g", "relative_intensity": null, "raman_active": true, "kinetic_energy": "Te 87%"}, {"frequency_cm-1": 79, "symmetry": "B2u (∥ b)", "relative_intensity": 2, "raman_active": false, "kinetic_energy": "Te 68%, Ca 20%"}, {"frequency_cm-1": 79, "symmetry": "B1u (∥ c)", "relative_intensity": 0, "raman_active": false, "kinetic_energy": "Te 73%"}, {"frequency_cm-1": 80, "symmetry": "B3g", "relative_intensity": null, "raman_active": true, "kinetic_energy": "Te 97%"}, {"frequency_cm-1": 88, "symmetry": "Au", "relative_intensity": null, "raman_active": false, "kinetic_energy": "Te 99%"}, {"frequency_cm-1": 98, "symmetry": "B3g", "relative_intensity": null, "raman_active": true, "kinetic_energy": "Ca 62%, Te 37%"}, {"frequency_cm-1": 108, "symmetry": "B3u (∥ a)", "relative_intensity": 14, "raman_active": false, "kinetic_energy": "Ca 58%, Te 39%"}, {"frequency_cm-1": 108, "symmetry": "B1g", "relative_intensity": null, "raman_active": true, "kinetic_energy": "Te 75%, Ga 23%"}, {"frequency_cm-1": 111, "symmetry": "B2u (∥ b)", "relative_intensity": 26, "raman_active": false, "kinetic_energy": "Te 66%, Ca 33%"}, {"frequency_cm-1": 111, "symmetry": "Ag", "relative_intensity": null, "raman_active": true, "kinetic_energy": "Te 73%, Ga 27%"}, {"frequency_cm-1": 117, "symmetry": "B3u (∥ a)", "relative_intensity": 0, "raman_active": false, "kinetic_energy": "Te 100%"}, {"frequency_cm-1": 125, "symmetry": "B2g", "relative_intensity": null, "raman_active": true, "kinetic_energy": "Ca 72%, Te 26%"}, {"frequency_cm-1": 132, "symmetry": "B2u (∥ b)", "relative_intensity": 43, "raman_active": false, "kinetic_energy": "Te 58%, Ca 42%"}, {"frequency_cm-1": 141, "symmetry": "B1g", "relative_intensity": null, "raman_active": true, "kinetic_energy": "Te 77%, Ca 23%"}, {"frequency_cm-1": 142, "symmetry": "Ag", "relative_intensity": null, "raman_active": true, "kinetic_energy": "Te 99%"}, {"frequency_cm-1": 142, "symmetry": "B1u (∥ c)", "relative_intensity": 68, "raman_active": false, "kinetic_energy": "Ca 80%, Te 19%"}, {"frequency_cm-1": 153, "symmetry": "B1g", "relative_intensity": null, "raman_active": true, "kinetic_energy": "Ca 59%, Te 26%, Ga 15%"}, {"frequency_cm-1": 174, "symmetry": "B3g", "relative_intensity": null, "raman_active": true, "kinetic_energy": "Ga 70%, Te 30%", "motion": "stretches Ga–Te"}, {"frequency_cm-1": 175, "symmetry": "Ag", "relative_intensity": null, "raman_active": true, "kinetic_energy": "Ga 61%, Te 39%", "motion": "stretches Ga–Te"}, {"frequency_cm-1": 177, "symmetry": "B2g", "relative_intensity": null, "raman_active": true, "kinetic_energy": "Ga 64%, Te 36%", "motion": "stretches Ga–Te"}, {"frequency_cm-1": 179, "symmetry": "B1g", "relative_intensity": null, "raman_active": true, "kinetic_energy": "Ga 48%, Te 38%", "motion": "stretches Ga–Te"}, {"frequency_cm-1": 181, "symmetry": "B2u (∥ b)", "relative_intensity": 10, "raman_active": false, "kinetic_energy": "Ga 71%, Te 28%", "motion": "stretches Ga–Te"}, {"frequency_cm-1": 181, "symmetry": "B3u (∥ a)", "relative_intensity": 100, "raman_active": false, "kinetic_energy": "Ga 73%, Te 26%", "motion": "stretches Ga–Te"}, {"frequency_cm-1": 205, "symmetry": "B1u (∥ c)", "relative_intensity": 47, "raman_active": false, "kinetic_energy": "Ga 66%, Te 34%", "motion": "stretches Ga–Te"}, {"frequency_cm-1": 208, "symmetry": "B2u (∥ b)", "relative_intensity": 38, "raman_active": false, "kinetic_energy": "Ga 70%, Te 30%", "motion": "stretches Ga–Te"}, {"frequency_cm-1": 208, "symmetry": "B3u (∥ a)", "relative_intensity": 37, "raman_active": false, "kinetic_energy": "Ga 71%, Te 28%", "motion": "stretches Ga–Te"}, {"frequency_cm-1": 219, "symmetry": "Au", "relative_intensity": null, "raman_active": false, "kinetic_energy": "Ga 67%, Te 33%", "motion": "stretches Ga–Te"}, {"frequency_cm-1": 239, "symmetry": "Ag", "relative_intensity": null, "raman_active": true, "kinetic_energy": "Ga 74%, Te 26%", "motion": "stretches Ga–Te"}, {"frequency_cm-1": 242, "symmetry": "B1g", "relative_intensity": null, "raman_active": true, "kinetic_energy": "Ga 77%, Te 21%", "motion": "stretches Ga–Te"}]}, "structure": {"cell": {"a": 6.717, "b": 11.368, "c": 11.401}, "sites": [["Ca", "4a", 0, 0, 0.25], ["Ga", "8l", 0.0018, 0.2611, 0], ["Te", "8k", 0.25, 0.25, 0.1786], ["Te", "8l", 0.2323, 0.9277, 0]], "relaxed_in": "r²SCAN+rVV10", "starting_structure": "a calculated one, made by putting other elements into a structure from the Materials Project or the Crystallography Open Database and relaxing it with the learned potential PET-OMat"}, "ground_state": {"method": "r²SCAN+rVV10", "program": "dft", "energy_above_hull_meV_per_atom": 22, "magnetic_order": "none"}, "notes_on_the_results": {"notes": ["The Born charges, as means over directions and each element's atoms, are 2.76 for Ca, 2.78 for Ga and −2.08 for Te. A line's dipole needn't follow from the mean Born charges, since their principal values run from 2.01 to 3.13 for Ca, from 2.27 to 3.78 for Ga and from −2.56 to −1.59 for Te."]}, "run_times": {"this_property": ["r²SCAN+rVV10 finite-difference Γ-point phonons with their ground state (14 atoms, 108 k-points): 3.3 min on 16 vCPUs (AMD EPYC).", "r²SCAN DFPT permittivity and Born charges with their ground state (14 atoms, 108 k-points, 256-point k-mesh for the density and further k-points of its own for the field's response): 84 s on 16 vCPUs (AMD EPYC).", "Together these used 75 vCPU-minutes."]}}